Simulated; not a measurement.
{"formula": "PrNi2As2", "space_group": "I4/mmm", "property": "optical response and colour of a metal", "method": {"name": "r²SCAN", "program": "our DFT code", "known_error": "In our tests on 21 metals, its reflectance near 633 nm missed the measured one by 4 percentage points in the median, but by 19 to 28 in copper, TiN and AuAl₂, and in an earlier test by 38 in VN."}, "notes": ["The spectrum is that of independent particles, without local fields or spin–orbit coupling. The free electrons' damping isn't calculated, but taken as 0.1 eV. The transitions between bands are smeared by 0.1 eV, and their lifetimes, which would smooth peaks and dips, are left out.", "A reflectance is a flat surface's at normal incidence, and the colour is that of its mirror reflection in daylight. They and ε are means over polarisations. The film is free-standing and has that mean ε, and the sunlight is AM1.5G. The sphere is far smaller than the wavelength, and a value for a range is a mean over photon energy.", "The 4f electrons of Pr are held in the core, so every transition from or to them is missing.", "The lowest plasmon is taken as the first energy at which ε₁ rises through zero with an ε₂ under 2, or under 5 if that zero is sharp. The strongest peak of energy loss can lie far higher. Over 8 eV ε₁ often grazes zero, so the plasmon can be many eV wide, and another zero could have counted. Its energy hasn't been tested against measurement.", "The remaining notes are on the crystal's structure and ground state.", "A real form can lie above another if it is made at high pressure or temperature. DFT can also misrank two forms, as r²SCAN puts rutile above anatase, and hcp Co above bcc.", "Pr is calculated as trivalent, with its 4f electrons held in the core, so their moment and levels are left out. Its PAW file is pslibrary's, regenerated with an added f projector that was set by agreement with VASP."], "caution": "The crystal's structure or ground state is in some doubt; see the notes after the results.", "structure": {"cell": {"a": 4.099, "c": 10.04}, "sites": [["Pr", "2a", 0, 0, 0], ["Ni", "4d", 0, 0.5, 0.25], ["As", "4e", 0, 0, 0.365]], "relaxed_in": "r²SCAN", "starting_structure": "a calculated one from the Materials Project"}, "values": {"unscreened_plasma_energy_of_free_electrons_eV": 4.45, "least_unscreened_plasma_energy_over_polarisations_eV": 4.17, "polarisation_of_plasmon_and_onset": "along c", "lowest_plasmon_eV": 17.01, "interband_onset_eV": null, "reflectance_percent": {"450 nm": 40, "550 nm": 46, "633 nm": 56, "650 nm": 57}, "permittivity_at_633_nm": {"ε1": -2.6, "ε2": 13}, "interband_ε2": {"0.5 eV": 46, "0.75 eV": 39, "1 eV": 32, "1.25 eV": 20, "1.5 eV": 20, "2 eV": 13, "3 eV": 9.9, "5 eV": 9.7}, "plasmonic_quality_−ε1/ε2_at_633_nm": 0.19, "colour_CIELAB": {"L*": 74, "a*": 6, "b*": 9, "C*": 11}, "sunlight_absorbed_by_an_opaque_piece_percent": 45, "daylight_through_a_10_nm_film_percent": 36, "width_of_hyperbolic_range_eV": 0.0, "absorption_of_a_small_sphere_in_water_um2_per_um3": {"400 to 700 nm": 20, "700 to 1350 nm": 5.7}, "mean_interband_ε2_from_800_to_2500_nm": 31}, "ground_state": {"method": "r²SCAN", "program": "our DFT code", "energy_above_hull_meV_per_atom": 22, "magnetic_order_without_4f_moments": "none"}, "notes_on_the_results": {"notes": ["The free electrons' plasma energy is 4.45 eV (4.2 across c and 5.0 along c). The plasmon is given for light polarised along c, where the crystal conducts best. That polarisation's ε₁ first rises through zero at 2.43 eV, but with an ε₂ of 5.3 that is too damped to count as a plasmon. The lowest zero that is sharp, or has little loss, is the plasmon at 17.01 eV.", "Up to 8 eV, the mean ε₂ of the transitions between bands has local peaks of 46 at 0.5 eV and 11 at 5.8 eV. For light polarised along c, the ε₂ of the transitions between bands is already over 1 at 0.3 eV, the lowest energy that is looked at, so no onset is given. A clear window, in which it stays under 1 just above the plasmon, is looked for only where the plasmon lies under 5 eV.", "At 633 nm, by axis, ε is 0.80 + 16i across c and −9.4 + 8.0i along c. Depending on the polarisation, it reflects 49% across c and 69% along c, a contrast of 20 points.", "Between 0.5 and 5 eV, a small sphere of it in water absorbs with its most prominent peak at 2.26 eV, where its cross-section for each volume is 25 μm² per μm³ and ε is −2.8 + 5.3i for the polarisation that absorbs most. By 5 eV that cross-section has risen further, to 39. The sphere's plasmon needs ε₁ near −3.5 and a small ε₂.", "From 1.13 eV to 2.42 eV, ε₁ is negative for one polarisation and positive for another, and that is the widest of several such stretches. But to count as hyperbolic it has to be larger in size than ε₂ in both, and no such range is 0.05 eV wide. Within that stretch it comes nearest at 1.38 eV, where ε is 3.7 + 22i across c and −18 + 18i along c.", "The remaining notes are on the crystal's structure and ground state.", "The crystal lies 22 meV per atom above another structure of this formula, one from the Materials Project in space group P4/nmm."]}, "run_times": {"this_property": ["Our DFT code, r²SCAN single point with independent-particle optics (5 atoms, 864 k-points, 41 empty bands): 6.3 min on 4 vCPUs (AMD EPYC)."]}}